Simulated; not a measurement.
{"step": "SiH* → H* + Si*", "face": "MnP-type RhSi(011)", "about": "Part of a network of reactions for the thermal atomic layer deposition of RhSi on itself. The slab was cut from the crystal at rev-vdW-DF2's lattice (a = 5.570, b = 3.107, c = 6.393 Å), and is 7.0 Å thick, with its lowest 50% of atoms held and Si outermost. In rev-vdW-DF2 it had the lowest surface energy of 38 endings of 9 low-index faces that aren't polar, each in its smallest cell, at chemical potentials midway between those of the film's equilibria with its two neighbouring solids. In rev-vdW-DF2's tests of this slab with Cl, CO and an adatom, a finer k-mesh than the energies' moved an energy of adsorption by up to 0.02 eV (1.2%), and more held layers by 0.05 eV (3.8%), where the percentages are of those energies' mean size. The film is taken to be this form of the crystal, though it may grow in another, or be amorphous.", "method": "Plane-wave PAW DFT in our DFT code. rev-vdW-DF2 made the structures and vibrations, from starts that learned potentials proposed, and r²SCAN+rVV10, optB88-vdW and RPBE are single points on those structures. optB88-vdW is close kin to rev-vdW-DF2, so their agreement shows little, and RPBE has no dispersion, so it binds large fragments too weakly. A star marks what is adsorbed. Each fragment is alone in its cell on a clean face, where a film that grows is crowded and rough. Energies are electronic, with no zero-point energy unless they say so. The slab is Rh48Si48, with its lowest 48 atoms held, in a cell of 1.58 nm² by 22.5 Å, with a dipole correction. Its k-mesh is 2×2 shifted for structures and 2×2 shifted for energies, which are extrapolated from a Gaussian smearing of 0.2 eV. Each energy had a search for lower electronic states. rev-vdW-DF2's also tested for a magnet, and the other methods have spin only where it found one. Wavenumbers are with the slab held still, so by the reduced mass the stretch of a bond to one of its atoms is too low, by up to about half where that atom is much the lighter. Reactants and products are each at their lowest found, and apart, from runs that aren't among those timed here. Atoms count as bonded within 1.22 times the sum of their covalent radii plus 0.1 Å, and hollows of different stacking aren't told apart.", "search": "The learned potential PET-MAD began 18 scans and 40 guesses with the bonds half made, and refined the lowest, which it also tried at 24 other places. Another learned potential climbed from 32 copies of the lowest tops. DFT tried 2 of the lowest paths, and a lower one may exist. Moves between sites and conformers are taken to be faster than the step. One calculator jumped between all these structures, which is the likely cause of any warning on its trajectory's energy.", "known_errors": ["Against 15 barriers of small molecules on Ru, Rh, Ir and NiAl, derived from measurements (three are those of functionals that match molecular beams, one of them RPBE), the mean absolute error was 0.41 eV (46% of the mean size) in rev-vdW-DF2, 0.50 (55%) in r²SCAN+rVV10, 0.35 (39%) in optB88-vdW and 0.16 (18%) in RPBE. On average rev-vdW-DF2 put the 7 from the gas 0.56 eV (77%) too low, the 5 splittings on the surface 0.29 eV (31%) too low and the 3 recombinations 0.28 eV (22%) too high. In rev-vdW-DF2, 29 differences between them of over 0.2 eV (0.87 on average) were 58% off, and 86% had the right sign. So rev-vdW-DF2 missed our pass mark (0.2 eV and 25%, with differences under 50% off and 85% right in sign). RPBE met it. Trends between faces are barely tested. No measured case had a halogen, a precursor or a large ligand, or was on Mo or a silicide.", "A random 162 steps were searched again on PET-MAD alone, about three times as hard and from another seed. In rev-vdW-DF2 its top was over 0.1 eV lower (about 14% of a typical barrier) in 24, and that much higher in 11. Only 10 of the lower ones were converged saddles that lead to the products, and those were at most 0.5 eV lower.", "As a test of the program alone, VASP made r²SCAN+rVV10 single points on the same structures for 1099 steps of smaller fragments without spin. Its barriers differed from our DFT code's by a mean 0.004 eV (0.6% of their mean size), and by at most 0.03."], "outcome": "The top is a saddle that was converged on DFT's forces, with a negative curvature along its mode. DFT relaxations from its two sides gave the structures before and after it. Those could stop at 0.05 eV/Å, so either may be a shelf and no true minimum.", "top_above_the_reactants_eV": {"rev-vdW-DF2": 0.35, "r²SCAN+rVV10": 0.38, "optB88-vdW": 0.38, "RPBE": 0.4, "range": "0.05 eV, 13% of their mean size (0.03 eV without RPBE)"}, "reaction_energy_eV": {"rev-vdW-DF2": -0.23, "r²SCAN+rVV10": -0.21, "optB88-vdW": -0.28, "RPBE": -0.21, "range": "0.07 eV, 30% of their mean size (0.07 eV without RPBE)", "signs": "agree"}, "rates": {"about": "By transition-state theory, at kT/h over the highest in free energy of the top and the two sides, with no tunnelling, diffusion or count of equivalent paths. Where two fragments meet, a constant is per site, and is to be multiplied by both coverages. The adsorbate's atoms vibrate harmonically on a rigid slab, with imaginary modes and those under 50 cm⁻¹ raised to that, which understates the entropy of what is loosely bound.", "°C": [200, 300, 400], "forward": {"rev-vdW-DF2_zero_point_change_to_the_top_eV": -0.05, "rev-vdW-DF2_prefactor_over_the_top_at_300_°C_per_s": "8.2e+12", "log10_rate_constant_per_s": {"rev-vdW-DF2": [9.7, 10.3, 10.7], "r²SCAN+rVV10": [9.4, 10.1, 10.5], "optB88-vdW": [9.4, 10.1, 10.5], "RPBE": [9.1, 9.8, 10.3], "range": [0.6, 0.5, 0.4], "range_without_RPBE": [0.3, 0.2, 0.2]}}, "backward": {"rev-vdW-DF2_zero_point_change_to_the_top_eV": -0.06, "rev-vdW-DF2_prefactor_over_the_top_at_300_°C_per_s": "8.7e+12", "log10_rate_constant_per_s": {"rev-vdW-DF2": [7.3, 8.4, 9.1], "r²SCAN+rVV10": [7.2, 8.3, 9.0], "optB88-vdW": [6.6, 7.7, 8.5], "RPBE": [7.0, 8.0, 8.8], "range": [0.7, 0.7, 0.6], "range_without_RPBE": [0.7, 0.7, 0.6]}}}, "in_rev-vdW-DF2": {"apart": {"SiH*": "Si to 4 Rh and 2 Si", "H*": "H to 1 Si", "Si*": "Si to 4 Rh and 2 Si"}, "along_the_path": {"before": {"eV_against_the_top_on_the_structures_mesh": -0.35, "parting_Si1–H2_Å": 1.5, "bonded": "Si to 4 Rh and 2 Si"}, "top": {"eV_against_the_top_on_the_structures_mesh": 0.0, "parting_Si1–H2_Å": 1.58, "bonded": "Si to 3 Rh and 2 Si"}, "after": {"eV_against_the_top_on_the_structures_mesh": -0.48, "parting_Si1–H2_Å": 2.92, "bonded": "Si to 4 Rh and 2 Si; H to 1 Si"}}, "at_the_top": {"bonds_to_the_slab_Å": {"Si1–Rh(s)": [2.41, 2.47, 2.65], "Si1–Si(s)": [2.47, 2.61]}, "own_bonds_Å": {"Si1–H2": 1.58}, "bader_charge_e": 0.27, "bader_charges_e": {"Si1": 0.85, "H2": -0.58}, "work_function_eV": {"clean": 4.84, "with_it": 4.73}, "d_band_centre_of_the_bonded_atoms_when_clean_eV": -2.07, "largest_move_of_a_slab_atom_Å": 0.23, "wavenumbers_cm-1": "518i 172 199 297 530 1627", "structure_Å": "Si1 0.00 0.00 0.91; H2 -0.95 0.89 1.80; Si(s) -0.16 0.36 -1.54; Rh(s) 0.50 -1.85 -0.55; Rh(s) -2.09 -0.82 -0.51; Rh(s) 2.00 0.67 -0.38; Si(s) -1.97 1.53 0.13"}}, "run_times": ["a search for a fragment's poses with the learned potential PET-MAD (98 atoms): 133 s on 16 vCPUs (AMD EPYC).", "a search for a step's saddles with the learned potential PET-MAD (98 atoms): 461 s on 16 vCPUs (AMD EPYC).", "rev-vdW-DF2 search for a saddle and its ends in our DFT code, with the learned potential PET-MAD choosing the steps (98 atoms): 599 s on 16 vCPUs (AMD EPYC).", "rev-vdW-DF2 relaxation of a slab in our DFT code (96 atoms): 34 s on 16 vCPUs (AMD EPYC).", "rev-vdW-DF2 single point on a slab in our DFT code, with a search for lower electronic states, 3 runs (96 to 98 atoms): 20 to 224 s each on 16 vCPUs (AMD EPYC).", "r²SCAN+rVV10 single point on a slab in our DFT code, with a search for lower electronic states, 2 runs (96 to 98 atoms): 86 to 98 s each on 16 vCPUs (AMD EPYC).", "optB88-vdW single point on a slab in our DFT code, with a search for lower electronic states, 2 runs (96 to 98 atoms): 30 to 34 s each on 16 vCPUs (AMD EPYC).", "RPBE single point on a slab in our DFT code, with a search for lower electronic states, 2 runs (96 to 98 atoms): 19 to 21 s each on 16 vCPUs (AMD EPYC).", "searches for saddles and their ends with a learned potential, and not DFT (98 atoms): 32 s on one shared H100.", "rev-vdW-DF2 force constants of an adsorbate by finite differences in our DFT code (98 atoms): 233 s on 16 vCPUs (AMD EPYC)."]}